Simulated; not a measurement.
{"formula": "Fr2U3S8", "space_group": "C2/m", "property": "electric field gradients and quadrupole couplings", "method": {"name": "r²SCAN+rVV10", "program": "dft", "known_error": "In our tests on 74 crystals, none a known magnet or with a U, 83 quadrupole couplings lay typically 10% from the measured ones, but small ones can be far off, and in four salts with nearly degenerate d orbitals Fe's Mössbauer splittings were mostly 1.6 to 3 times too large."}, "notes": ["The gradients are for atoms at rest. Vzz is the tensor's principal value of largest size. A coupling is the size of eQVzz/h, for the isotope's tabulated quadrupole moment Q (Stone, IAEA, INDC(NDS)-0833, 2021). A site's number counts its element's sites in the structure's order.", "Spin–orbit coupling is left out, which can move the gradients at and beside U. In our tests it moved some heavy elements' by next to nothing, and Bi's in Bi₂Se₃ by over half.", "We haven't compared a gradient at Fr with measurement, so the known error doesn't cover it.", "The remaining notes are on the crystal's structure and ground state.", "Nearly all the compounds of Fr from which the hull is built are copies of like elements' compounds, so a missing competing phase is likelier than usual.", "A partly filled 5f shell has several states in r²SCAN, and a calculation can end in one that is up to 0.1 eV per atom above the lowest, with another gap and another ranking of the magnetic orders.", "The ground state's moments on uranium are the spins alone, without the orbital moments that spin–orbit coupling brings. The real moments on uranium, and their order, may be quite different, or they may vanish.", "r²SCAN puts the filled 5f levels of uranium too high and the empty ones too low, so the real gap may be much wider than r²SCAN's.", "The ground state's two gaps alone don't show whether spin–orbit coupling has inverted the bands.", "r²SCAN+rVV10 can choose the wrong magnetic order, or give one to a crystal that really has none."], "caution": "Some of these results are doubtful; see the notes after them.", "structure": {"cell": {"a": 16.786, "b": 8.115, "c": 6.949, "beta": 107.43}, "sites": [["Fr", "4i", 0.2678, 0, 0.8325], ["U", "2a", 0, 0, 0], ["U", "4h", 0, 0.2587, 0.5], ["S", "4i", 0.0869, 0, 0.3932], ["S", "4i", 0.4031, 0, 0.5329], ["S", "8j", 0.0854, 0.2237, 0.883]], "relaxed_in": "r²SCAN+rVV10", "starting_structure": "a guess, made by putting other elements into another crystal's structure, with its cell estimated from like compounds, by learned potentials and a fit to DFT's volumes"}, "values": {"sites": {"Fr": {"Vzz_1e21_V_per_m2": -20.3, "asymmetry": 0.25}, "U1": {"Vzz_1e21_V_per_m2": null}, "U2": {"Vzz_1e21_V_per_m2": null}, "S1": {"Vzz_1e21_V_per_m2": -0.82, "asymmetry": 0.94, "isotope": "33S", "quadrupole_coupling_size_MHz": 1.38, "highest_NQR_line_MHz": 0.784}, "S2": {"Vzz_1e21_V_per_m2": 0.63, "asymmetry": 0.91, "isotope": "33S", "quadrupole_coupling_size_MHz": 1.06, "highest_NQR_line_MHz": 0.598}, "S3": {"Vzz_1e21_V_per_m2": -1.21, "asymmetry": 0.41, "Vzz_axis": "at 80° to its shortest bond (to U)", "isotope": "33S", "quadrupole_coupling_size_MHz": 2.02, "highest_NQR_line_MHz": 1.04}}}, "ground_state": {"method": "r²SCAN+rVV10", "program": "dft", "energy_above_hull_meV_per_atom": 31, "magnetic_order": "antiferromagnetic"}, "notes_on_the_results": {"notes": ["In 10²¹ V/m², Vzz comes out as +29.3 (asymmetry 0.52) at U1 and +10.8 (asymmetry 1.00) at U2. That isn't given as a value, since the f shell may be partly filled, and this calculation can't be relied on for which of its orbitals are filled.", "By Löwdin's projections, S1's p orbital along the axis of Vzz holds 1.53 electrons, and the two across it 1.51 each on average; S2's p orbital along the axis of Vzz holds 1.55 electrons, and the two across it 1.50 each on average; S3's p orbital along the axis of Vzz holds 1.57 electrons, and the two across it 1.50 each on average. These counts move charge from anions to cations, so they compare only between sites with like neighbours, and to about 0.03 electron. In our tests an imbalance of under 0.2 electron followed the gradient poorly.", "The gradients are those of the magnetic state, whose order, uneven filling of the orbitals or slight distortion can give a site a gradient or an asymmetry that the structure's symmetry forbids. Where it makes a site's atoms differ, the largest is given. Vzz runs from −0.82 to −0.75 at S1, from −0.59 to +0.63 at S2 and from −1.21 to −1.12 at S3. An NQR line leaves out the hyperfine field of that order, which would split it.", "Where the asymmetry is near 1, Vzz's sign and axis say little."]}, "run_times": {"this_property": ["r²SCAN+rVV10 single point with electric field gradients (26 atoms, 48 k-points, spin-polarised): 14 min on 16 vCPUs (Intel Xeon).", "r²SCAN+rVV10 single point (26 atoms, 48 k-points, spin-polarised): 11 min on 16 vCPUs (Intel Xeon).", "Together these used 6.6 vCPU-hours."]}}